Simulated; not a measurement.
{"formula": "Ca3Fe2N4", "space_group": "Imm2", "property": "electric field gradients and quadrupole couplings", "method": {"name": "r²SCAN", "program": "dft", "known_error": "In our tests on 74 crystals, none a known magnet or with a U, 83 quadrupole couplings lay typically 10% from the measured ones, but small ones can be far off, and in four salts with nearly degenerate d orbitals Fe's Mössbauer splittings were mostly 1.6 to 3 times too large."}, "notes": ["The gradients are for atoms at rest. Vzz is the tensor's principal value of largest size. A coupling is the size of eQVzz/h, for the isotope's tabulated quadrupole moment Q (Stone, IAEA, INDC(NDS)-0833, 2021). A site's number counts its element's sites in the structure's order.", "The gradients are those of the magnetic state, whose order, uneven filling of the orbitals or slight distortion can give a site a gradient or an asymmetry that the structure's symmetry forbids. Where it makes a site's atoms differ, the largest is given. An NQR line leaves out the hyperfine field of that order, which would split it.", "The remaining notes are on the crystal's structure and ground state.", "r²SCAN can choose the wrong magnetic order, or give one to a crystal that really has none."], "caution": "The crystal's structure or ground state is in some doubt; see the notes after the results.", "structure": {"cell": {"a": 4.822, "b": 10.27, "c": 5.906}, "sites": [["Ca", "2a", 0, 0, 0], ["Ca", "4d", 0, 0.3124, 0.2837], ["Fe", "4d", 0, 0.3846, 0.806], ["N", "2b", 0, 0.5, 0.0287], ["N", "2b", 0, 0.5, 0.5681], ["N", "4d", 0, 0.2211, 0.87]], "relaxed_in": "r²SCAN", "starting_structure": "a calculated one from the Materials Project"}, "values": {"sites": {"Ca1": {"Vzz_1e21_V_per_m2": 7.18, "asymmetry": 0.19, "isotope": "43Ca", "quadrupole_coupling_size_MHz": 7.08, "highest_NQR_line_MHz": 1.51}, "Ca2": {"Vzz_1e21_V_per_m2": -2.63, "asymmetry": 0.75, "isotope": "43Ca", "quadrupole_coupling_size_MHz": 2.6, "highest_NQR_line_MHz": 0.524}, "Fe": {"Vzz_1e21_V_per_m2": -9.37, "asymmetry": 0.62}, "N1": {"Vzz_1e21_V_per_m2": -1.89, "asymmetry": 0.28, "Vzz_axis": "along c", "isotope": "14N", "quadrupole_coupling_size_MHz": 0.935, "highest_NQR_line_MHz": 0.767}, "N2": {"Vzz_1e21_V_per_m2": 2.15, "asymmetry": 0.39, "Vzz_axis": "along b", "isotope": "14N", "quadrupole_coupling_size_MHz": 1.06, "highest_NQR_line_MHz": 0.901}, "N3": {"Vzz_1e21_V_per_m2": 4.88, "asymmetry": 0.38, "Vzz_axis": "at 87° to its shortest bond (to Fe)", "isotope": "14N", "quadrupole_coupling_size_MHz": 2.41, "highest_NQR_line_MHz": 2.04}}}, "ground_state": {"method": "r²SCAN", "program": "dft", "energy_above_hull_meV_per_atom": 88, "magnetic_order": "antiferromagnetic"}, "notes_on_the_results": {"notes": ["By Löwdin's projections, N1's p orbital along the axis of Vzz holds 1.40 electrons, and the two across it 1.38 each on average; N2's p orbital along the axis of Vzz holds 1.37 electrons, and the two across it 1.47 each on average; N3's p orbital along the axis of Vzz holds 1.31 electrons, and the two across it 1.49 each on average. These counts move charge from anions to cations, so they compare only between sites with like neighbours, and to about 0.03 electron. In our tests an imbalance of under 0.2 electron followed the gradient poorly.", "The remaining notes are on the crystal's structure and ground state.", "Without a U, the gap in r²SCAN of a compound with moments on an open d shell can be several times too narrow."]}, "run_times": {"this_property": ["r²SCAN single point with electric field gradients (18 atoms, 128 k-points, spin-polarised): 42 s on 16 vCPUs (AMD EPYC).", "r²SCAN single point (18 atoms, 128 k-points, spin-polarised): 58 s on 16 vCPUs (AMD EPYC).", "Together these used 27 vCPU-minutes."]}}